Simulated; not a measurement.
{"formula": "SnGe3Te4", "space_group": "Pmn2_1", "property": "a calculation that gave no result", "of": {"calculation": "band gap's change with temperature"}, "method": {"name": "the non-adiabatic theory of Allen, Heine and Cardona, with r²SCAN's electrons and harmonic phonons from displaced atoms in a supercell", "program": "VASP 6.6.1, and our DFT code for the ground state and the response to a field"}, "notes": ["The remaining notes are on the crystal's structure and ground state.", "Without spin–orbit coupling, a narrow gap in r²SCAN+rVV10 of a compound of Sb, Te, Hg or Tl can be too wide as well as too narrow."], "structure": {"cell": {"a": 12.126, "b": 6.128, "c": 6.145}, "sites": [["Sn", "2a", 0, 0.2387, 0], ["Ge", "2a", 0, 0.7777, 0.4872], ["Ge", "4b", 0.2495, 0.2838, 0.4846], ["Te", "2a", 0, 0.2435, 0.5167], ["Te", "2a", 0, 0.7458, 0.033], ["Te", "4b", 0.2435, 0.7411, 0.5326]], "relaxed_in": "r²SCAN+rVV10", "starting_structure": "a calculated one from the Alexandria database"}, "ground_state": {"method": "r²SCAN+rVV10", "program": "our DFT code", "energy_above_hull_meV_per_atom": 41, "magnetic_order": "none"}, "notes_on_the_results": {"notes": ["In r²SCAN it has an imaginary phonon, of 5i meV, at Γ, so there are no harmonic vibrations to average over. So soft a mode depends on the functional and the meshes, and needn't mean that the crystal distorts.", "The vibrations are calculated without rVV10, in the cell that was relaxed with it, so this may come from the calculation and not from the crystal."]}, "run_times": {"this_calculation": ["Our DFT code, r²SCAN single point (16 atoms, 100 k-points): 39 s on 4 vCPUs (AMD EPYC).", "Our DFT code, r²SCAN DFPT permittivity and Born charges with their ground state (16 atoms, 100 k-points, 630-point k-mesh for the density and further k-points of its own for the field's response): 8.0 min on 32 vCPUs (AMD EPYC).", "The learned potential PET-OMAD, relaxation and elastic constants (16 atoms): 19 s on 4 vCPUs (AMD EPYC).", "The learned potential PET-MAD, relaxation, and quasi-harmonic phonons in supercells (16-atom unit cell): 3.4 min on 4 vCPUs (AMD EPYC)."]}}